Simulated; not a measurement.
{"formula": "AgCuHgSiSe4", "space_group": "I-4", "property": "surface energy and band edges", "of": {"face": "(1 0 1)", "terminations": ["Se, with Cu at 0.41 Å beneath it as cut", "Hg, with Se at 0.72 Å beneath it as cut"]}, "method": {"name": "r²SCAN on a slab", "program": "dft"}, "notes": ["The cut breaks 5.4 Hg–Se (2.72 Å), 2.7 Ag–Se (2.63 Å) and 2.7 Cu–Se (2.41 Å) bonds per nm², for the two new faces together.", "The slab's two sides differ, so its energy and stress are their means, and any pair of numbers is in the order of the terminations.", "The slab is bare and stoichiometric. A learned potential (PET-OMat) chose its cut.", "The values leave out spin–orbit coupling.", "The remaining notes are on the crystal's structure and ground state.", "r²SCAN puts Cu's and Ag's filled d levels too high, so such a compound's gap is typically 0.6 to 1.1 eV too narrow, and can close."], "caution": "Some of these results are doubtful; see the notes after them.", "structure": {"cell": {"a": 5.864, "c": 11.209}, "sites": [["Ag", "2a", 0, 0, 0], ["Cu", "2b", 0, 0, 0.5], ["Hg", "2c", 0, 0.5, 0.25], ["Si", "2d", 0, 0.5, 0.75], ["Se", "8g", 0.2034, 0.2641, 0.6251]], "relaxed_in": "r²SCAN", "starting_structure": "a calculated one from the Open Quantum Materials Database", "slab": {"atoms": 64, "thickness_A": 20.8, "surface_cell": {"a": 6.97, "b": 10.83, "gamma": 79.1}}}, "values": {"mean_surface_energy_J_per_m2": null, "ionisation_energy_eV": null, "electron_affinity_eV": null}, "ground_state": {"method": "r²SCAN", "program": "dft", "energy_above_hull_meV_per_atom": 8, "magnetic_order": "none"}, "notes_on_the_results": {"notes": ["As cut, the slab seems to have an electric field inside, from a polar cut or from charge that passes between its sides, and it wasn't relaxed. Another termination of this face needn't have one. Such a field tilts a slab's levels, and makes its energy depend on its thickness. So its figures are unreliable, and none is given as a value."], "on_the_method": {"known_error": "None applies, since it gives no value."}}, "run_times": {"this_property": ["The learned potential PET-OMat, first guess at the structure, which DFT may not use (8 atoms): 8 s on 4 vCPUs (AMD EPYC).", "The learned potential PET-OMat, screening and relaxations of candidate slabs, 3 runs (at most 128 atoms): from 75 s (1 face) to 8.7 min (14 faces) on 16 vCPUs (AMD EPYC), summing to 11 min.", "r²SCAN single point, 21 runs: from 20 s (32 atoms, 6 k-points, cell with vacuum) to 9.7 min (96 atoms, 30 k-points, cell with vacuum) on 16 vCPUs (AMD EPYC), summing to 43 min.", "r²SCAN single point, 4 runs: from 33 s (24 atoms, 9 k-points, cell with vacuum) to 97 s (16 atoms, 110 k-points) on 4 vCPUs (AMD EPYC), summing to 3.5 min.", "r²SCAN relaxation in a fixed cell, 6 runs (cell with vacuum): from 31 s (24 atoms, 16 k-points, 5 steps) to 3.8 min (64 atoms, 12 k-points, 7 steps) on 16 vCPUs (AMD EPYC), summing to 11 min.", "r²SCAN single point with band energies, 3 runs (cell with vacuum): from 89 s (32 atoms, 25 k-points, bands at 38 k-points) to 4.0 min (64 atoms, 15 k-points, bands at 17 k-points) on 16 vCPUs (AMD EPYC), summing to 8.1 min.", "r²SCAN single point with band energies, 2 runs (8 atoms, bands at 1 k-point): 12 s (75 k-points) and 17 s (5×5×5 k-mesh) on 4 vCPUs (AMD EPYC).", "HSE06 single point with band energies, 2 runs (8 atoms, 75 k-points): 36 s (bands at 2 k-points) and 36 s (bands at 3 k-points) on 16 vCPUs (AMD EPYC).", "HSE06 single point, 3 runs: from 44 s (8 atoms, 75 k-points) to 23 min (32 atoms, 6 k-points, cell with vacuum) on 16 vCPUs (AMD EPYC), summing to 31 min.", "HSE06 single point (48 atoms, 6 k-points, cell with vacuum): 34 min on 32 vCPUs (AMD EPYC).", "Together these used 47 vCPU-hours.", "These runs were for 5 cuts of its faces together."]}}